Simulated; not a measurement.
{"title": "A matched pair for the selective deposition of Ru: Ru(cymene)(chd), with no inhibitor, on Ru(0001) and on ZrO₂", "precursor": "Ru(cymene)(chd) [(1,3-cyclohexadiene)(p-cymene)ruthenium]", "co-reactant": "H₂ [hydrogen]", "series": ["Selective deposition: each precursor, with no inhibitor, on two surfaces. The first is bare Ru(0001), and the second is hydroxylated monoclinic ZrO₂(-111), with 4.5 bridging OH per nm²", "Selective deposition: Ru(cymene)(chd) [(1,3-cyclohexadiene)(p-cymene)ruthenium], with no inhibitor, on two surfaces. The first is bare Ru(0001), and the second is each member in turn"], "method": "Plane-wave PAW DFT, on periodic slabs. Learned potentials quenched any glass and proposed the poses and paths, and r²SCAN+rVV10 refined the lowest, so it gives the structures, bond lengths and charges. The other functionals' energies are single points on those structures, with hybrids only where the slab has a gap. A lower pose or path may exist, and only a few sorts of first reaction were searched.", "known_errors": "Such calculations failed our test of whether they predict a measured selectivity. A kinetic rule, which we fixed beforehand, turned their energies into a call of growth on one surface, on the other, or with no selectivity. It was right for 22 of 50 published cases (44%), where always saying “no selectivity” is right for 25. Of the 25 selective cases it got 6 and had 3 backwards, and it called 9 of the other 25 selective. Where all the functionals agreed it was right for 19 of 38. On 24 further cases it got 11, as does that same guess. This tests the slabs, the energies and that rule together, and says nothing of any one energy's accuracy. The simpler comparisons of rates that are given here weren't tested themselves, and neither they nor the methods' agreement should be read as a forecast of whether or where a film grows. Each surface is one small, ideal patch, which is taken to stay as it is. A rate is that of the most reactive site that was found, however scarce, so a face with few such sites can seem as reactive as one with many. Steps, grain boundaries, dirt, later reactions, the precursor's decomposition in the gas and the growth of nuclei are left out, so a ratio of first steps' rates isn't a film's selectivity. This method's transition states missed our check against measurements: r²SCAN+rVV10 put 18 of 19, mostly of small molecules on silicon and metals, lower against the gas than experiments do, and was off by 0.38 eV on average (76% of their mean size, or 3.7 decades in a rate at 250 °C), and rev-vdW-DF2 by 0.30 eV (59%). A second check judged r²SCAN+rVV10's mean errors by pass marks that we fixed beforehand. Its measurements are mostly of small molecules, and its desorptions mostly of weakly bound ones, near 200 K. The 55 free-energy barriers to desorption from metals were 22% off, mostly too high, which passes, but is no better than guessing one value for all (rev-vdW-DF2 was 30% off, mostly too low, and misses). Without Au and Ag r²SCAN+rVV10's error is 32%, which would miss. The 31 on bare oxides and graphite were 18% off, which passes (rev-vdW-DF2 was 29% off, and misses). The 20 prefactors of desorption were 1.5 decades off, mostly too high, which only just passes, but is no better than guessing one value for all. The 16 free-energy barriers to a first reaction on metals were 26% off, mostly too low, which misses (rev-vdW-DF2 was 26% off, mostly too low, and misses). The 14 free-energy barriers to a layer's decomposition on metals were 51% off, mostly too high, which misses, and is no better than guessing one value for all (rev-vdW-DF2 was 50% off, and misses). The worst was four times too high, in a perfect layer that left its fragments no free site, and 3 more layers gave no value. The 10 chances that a precursor reacts at a collision were 4.2 decades off, too high in 8, which misses, and is no better than guessing one value for all (rev-vdW-DF2 was 4.0 decades off, too high in 8, and misses). About half of those references are our estimates from the dose that saturates a face, whereas the calculation is for its best site. The 12 chances that H₂ or CH₄ reacts at a collision with a metal were 1.6 decades off, too high in 12, which passes (rev-vdW-DF2 was 1.0 decades off, too high in 10, and passes). The 43 full layers' densities were 27% off, which misses. On metals the outcome was right for 42 of 43 molecules that react on heating, and 18 of 27 that leave whole, which misses. Another 5 of its slowest cases hadn't ended. No rate was checked for a precursor of Mo, Ru or Hf, on a native oxide, or for any precursor on a layer.", "definitions": "Energies are electronic ones, in eV, with no zero-point term. A binding energy, a top and a reaction energy count from the surface and the molecule apart, and are negative where they lie lower. A reaction's top is its highest saddle, or what stands in for one, and its products may lie higher still. Its barrier is that top above the whole molecule's bound state, as it's given. No barrier was searched between that state and the gas or a path's start, so the desorption barrier is taken as the binding's size. A reaction's values are those of the site where its path was followed, and its product may lie lower at another. A table of the fastest reaction's rates takes each method's own fastest at each temperature. A star marks what is bound to the surface, and ·H a molecule or ligand that has taken up a hydrogen.", "rates": {"about": "Rates are by transition-state theory, from each named method's energies on r²SCAN+rVV10's structures, with a value for each temperature. The spread is the range of the methods' logarithms. rev-vdW-DF2 and optB88-vdW are close kin, so their agreement shows little. Gases are ideal, with their translation, rigid rotation, symmetry number and spin. Calculated vibrations are r²SCAN+rVV10's harmonic ones, of the whole molecule and of the surface's light atoms that it engages. A small imaginary one counts as real, and any under 50 cm⁻¹ is raised to that. Estimated vibrations come from a rule of ours, which turns a gas's rigid motions into soft vibrations and is fitted to calculated ones, so their prefactors are only typical ones. On 919 calculated states, most of them outside that fit, it misses the free energy's thermal part by 12% on average (about 13-fold in a rate at 280 °C), and by far more with bulky ligands, so it's shifted to match a like calculated state where there is one. Every site is taken to cover 0.2 nm², to match the calculated one, to ignore its neighbours and to trap each molecule that strikes it while it's empty. Desorption follows from that by detailed balance. “At once” marks a constant over kT/h, about 10¹³ s⁻¹, where this theory fails and no spread is given. A reaction's rate is how fast an unreacted site is converted for good, if that were its only reaction. A product can fall back until its by-product leaves, or until a further step uses it up, which is assumed to take a second. Only the time that a site spends unreacted is counted, so a rate can exceed that step's. An H atom that splits off an arriving molecule on a metal is assumed not to return. The rate includes the wait for a molecule, so it can't exceed the collisions, and methods that all reach that limit may still differ on the barrier. Tunnelling, other conformers and a weakly bound molecule's free gliding are left out, so the spread isn't the whole error. These are single steps on an ideal face, and not rates of growth.", "celsius": [150, 250, 350], "pressures_Pa": {"precursor": 10, "co-reactant": 100}}, "surfaces": {"Ru(0001)": {"is": "bare Ru(0001)", "work_function_eV": {"r²SCAN+rVV10": 5.15}}, "ZrO₂": {"is": "hydroxylated monoclinic ZrO₂(-111), with 4.5 bridging OH per nm²", "note": "Every OH bridges two Zr, whereas half of those on the like face of HfO₂ are terminal, so the two differ in their sites as well as their cation.", "slab's_band_edges_from_the_vacuum_eV": {"r²SCAN+rVV10": {"highest_filled": -6.52, "lowest_empty": -2.09}, "HSE06-D3(BJ)": {"highest_filled": -7.22, "lowest_empty": -1.67}}}}, "co_reactant_on_the_clean_surface": {"Ru(0001)": {"cell": "1.01 nm², 64 atoms before the gas, 3×3 k-points and 510 eV", "doubts": ["Some of these results are doubtful; see the notes after them."], "whole_molecule": {"shortest_distances_Å": {"its H to the face's Ru": 1.7}, "its_most_stretched_bond": "H–H, by 28%", "bader_charge_of_the_bound_molecule_e": -0.07, "binding_energy_eV": {"r²SCAN+rVV10": -0.68, "rev-vdW-DF2": -0.51, "optB88-vdW": -0.43, "spread": "0.25 eV (37%)"}, "vibrations": "calculated", "desorption": {"log10_prefactor_per_second_at_250_C": 14.7, "log10_rate_constant_per_second": {"r²SCAN+rVV10": [7.1, 8.5, 9.5], "rev-vdW-DF2": [9.1, 10.2, 10.9], "optB88-vdW": [10.1, 11.0, 11.6], "spread": [3.0, 2.5, 2.1]}}}, "fastest_reaction_by_r²SCAN+rVV10_at_250_C": {"equation": "H₂ → H* + H*", "doubts": ["Some of these results are doubtful; see the notes after them."], "sort": "scission of its H–H bond", "lengths_at_its_top_Å": {"H–H, parting": 1.17}, "bader_charge_of_the_gas's_atoms_at_its_end_e": -0.56, "barrier_eV": {"r²SCAN+rVV10": 0.02, "rev-vdW-DF2": 0.03, "optB88-vdW": 0.04, "spread": "0.02 eV"}, "top_eV": {"r²SCAN+rVV10": -0.66, "rev-vdW-DF2": -0.48, "optB88-vdW": -0.38, "spread": "0.28 eV (42%)"}, "reaction_energy_eV": {"r²SCAN+rVV10": -1.38, "rev-vdW-DF2": -1.17, "optB88-vdW": -1.04, "spread": "0.34 eV (25%)"}, "vibrations": "calculated", "notes_on_the_results": {"doubts": ["By r²SCAN+rVV10 at 250 °C its H could return within a second, so its rate holds only if that H is carried off."]}}, "log10_rate_of_the_fastest_reaction_per_site_per_second": {"r²SCAN+rVV10": [6.3, 6.2, 6.2], "rev-vdW-DF2": [6.3, 6.2, 6.2], "optB88-vdW": [6.3, 6.2, 6.2], "spread": [0.0, 0.0, 0.0]}, "notes_on_the_results": {"doubts": ["The bound molecule has a bond far longer than in the gas (H–H, by 28%), so it's only loosely called whole."]}}}, "co_reactant_on_what_the_precursor_leaves_at_250_C": {"ZrO₂": {"the_fragment": "It's the product of O–H* + Ru(cymene)(chd) → O–Ru(cymene)(chd·H)*. The fragment is taken as given. By r²SCAN+rVV10 at 250 °C and 10 Pa it forms at 10^-7.7 s⁻¹ for each site, and falls back at 10^1.9 s⁻¹. ·H₂ marks a ligand that has taken up two hydrogens. An atom that is called the face's may be the fragment's.", "cell": "1.33 nm², 165 atoms before the gas, 1×1 k-points and 540 eV", "whole_molecule": {"shortest_distances_Å": {"its H to the face's Zr": 2.81}, "bader_charge_of_the_bound_molecule_e": -0.01, "binding_energy_eV": {"r²SCAN+rVV10": -0.13, "rev-vdW-DF2": -0.08, "optB88-vdW": -0.12, "HSE06-D3(BJ)": -0.14, "ωB97M-V": -0.15, "spread": "0.07 eV (54%)"}, "vibrations": "calculated", "desorption": {"log10_rate_constant_per_second": {"r²SCAN+rVV10": ["at once", "at once", "at once"], "rev-vdW-DF2": ["at once", "at once", "at once"], "optB88-vdW": ["at once", "at once", "at once"], "HSE06-D3(BJ)": ["at once", "at once", "at once"], "ωB97M-V": ["at once", "at once", "at once"]}}}, "fastest_reaction_by_r²SCAN+rVV10_at_250_C": {"equation": "Ru(cymene)(chd·H)* + H₂ → RuH(cymene)* + chd·H₂", "doubts": ["Its top is the highest structure on the lowest way through all that DFT's search calculated, and may be no true saddle.", "Some of these results are doubtful; see the notes after them."], "sort": "transfer of its hydrogen to the fragment's chd·H", "lengths_at_its_top_Å": {"H–H, parting": 0.76, "H–C, forming": 2.88, "Ru–H, forming": 2.47}, "barrier_eV": {"r²SCAN+rVV10": 0.7, "rev-vdW-DF2": 0.74, "optB88-vdW": 0.67, "HSE06-D3(BJ)": 0.72, "ωB97M-V": 0.92, "spread": "0.25 eV (36%)"}, "top_eV": {"r²SCAN+rVV10": 0.58, "rev-vdW-DF2": 0.65, "optB88-vdW": 0.56, "HSE06-D3(BJ)": 0.58, "ωB97M-V": 0.77, "spread": "0.21 eV (36%)"}, "reaction_energy_with_the_by_product_in_the_gas_eV": {"r²SCAN+rVV10": -0.39, "rev-vdW-DF2": -0.31, "optB88-vdW": -0.15, "HSE06-D3(BJ)": -0.46, "ωB97M-V": -0.58, "spread": "0.43 eV (110%)"}, "desorption_barrier_of_the_by_product_eV": {"r²SCAN+rVV10": 0.79, "rev-vdW-DF2": 0.66, "optB88-vdW": 0.88, "HSE06-D3(BJ)": 0.9, "ωB97M-V": 0.87, "spread": "0.24 eV (30%)"}, "vibrations": "calculated", "log10_prefactor_per_second_at_250_C": 12.7, "notes_on_the_results": {"doubts": ["An approximate top stands in for its transition state, so its rate is rough.", "A stretch of that way, between two like minima, has no located saddle, and a higher one may lie there."]}}, "log10_rate_of_the_fastest_reaction_per_site_per_second": {"r²SCAN+rVV10": [-3.1, -1.6, -0.6], "rev-vdW-DF2": [-4.0, -2.3, -1.2], "optB88-vdW": [-2.8, -1.4, -0.4], "HSE06-D3(BJ)": [-3.1, -1.7, -0.7], "ωB97M-V": [-5.3, -3.4, -2.2], "spread": [2.5, 2.0, 1.8]}, "other_reactions": [{"equation": "Ru(cymene)(chd·H)* + H₂ → RuH(cymene)(chd·H)* + H*, with that H on an atom that held the fragment", "doubts": ["Some of these results are doubtful; see the notes after them."], "r²SCAN+rVV10": {"top_eV": 0.71}, "notes_on_the_results": {"doubts": ["Its reaction energy is that of a lower form of the product, to which no way was calculated."]}}, {"equation": "Ru(cymene)(chd·H)* + H₂ → Ru(chd·H)(H₂)* + cymene, with the co-reactant's H–H bond parted", "doubts": ["Some of these results are doubtful; see the notes after them."], "r²SCAN+rVV10": {"reaction_energy_with_the_by_product_in_the_gas_eV": 1.83}, "notes_on_the_results": {"doubts": ["A stretch of its way has no located saddle, and a higher one may lie there.", "One of its bonds parts where no saddle was located, so its saddle is that of another stage."]}}]}}, "comparison": {"about": "These are calculated steps on ideal slabs, and no forecast of whether or where a film grows, even where the methods agree. A rule that we built on such steps called 22 of 50 published cases of selective deposition rightly (44%), where always saying “no selectivity” gets 25. What follows comes from the same states as the rates above. The precursor's uptake is how often an empty site gains it for at least a second. Where the bound molecule stays that long, every collision is assumed to count, less any that a calculated saddle before that state turns back. Otherwise it's the collisions times the chance of its likeliest reaction that leaves its central atom there. It has a range where a product can fall back or carry that atom off, or where the whole molecule, if it ignored its neighbours, would fill most sites but leaves within a second, as the further step that uses that state up takes a second or no time. Where r²SCAN+rVV10 has a by-product leave within that second, its calculated exit is the further step, and gives no range.", "log10_of_the_precursor's_uptake_on_Ru(0001)_over_that_on_ZrO₂": {"r²SCAN+rVV10": ["4.9 to 13.4", "5.1 to 13.7", "5.1 to 14.6"], "rev-vdW-DF2": ["7.9 to 15.8", "7.5 to 15.8", "7.2 to 16.3"], "optB88-vdW": ["2.5 to 10.1", "3.0 to 11.6", "3.4 to 12.8"], "spread": [5.7, 4.5, 3.8]}, "at_250_C": "By r²SCAN+rVV10, on Ru(0001) the precursor binds by 3.4 eV and stays, and is assumed to be taken up at every collision, which is an upper limit, as any barrier on its way in is left out. On Ru(0001) its bound state already has a bond far longer than in the gas, and so is partly reacted. On ZrO₂ the precursor is taken up by reacting (O–H* + Ru(cymene)(chd) → O–Ru(cymene)(chd·H)* (one of its paths)), at about 10^-10 s⁻¹, or at about 10^-1 s⁻¹ if the product of another path (O–H* + Ru(cymene)(chd) → O–Ru(cymene)(chd·H)* (one of its paths)), which can fall back, is used up at once. On ZrO₂ that reaction may have an easier way than the one that is given, so the rate may be too low. Its calculated uptake is at least tenfold faster on Ru(0001) by all 3 methods."}}